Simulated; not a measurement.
{"material": "amorphous Sb₄₂Se₅₈", "family": "infrared chalcogenide glasses", "design": {"base": "Se", "second": "Sb", "second_percent": 42, "third": null, "third_percent": 0, "fourth": null, "fourth_percent": 0}, "nominal_atomic_percent": {"Sb": 42.0, "Se": 58.0}, "method": "One cell of this glass, which learned potentials quenched from the melt and DFT then relaxed. One cell's values scatter about the glass's. The melts were cooled under a load, which was chosen to bring six trial glasses near their measured densities. So fast a quench leaves more disorder than a real glass has, and the composition may really crystallise or unmix. VASP then calculated the cells in r²SCAN+rVV10 at one k-point, without spin. A cell counts as relaxed if no force is over 0.15 eV/Å. A learned potential proposes how the ions follow a strain or a field, and directions in which it slides are pinned. That can leave one cell's modulus a fifth too high. The moduli are Voigt's averages, an upper bound. Neighbours are counted within 0.4 Å of the sum of their covalent radii but not across four-membered rings, and their means are over the atoms. The mean bond length averages each kind of bond's median. The formation energy is from the elements' crystals and molecules, whose runs had their own cutoff and k-meshes, with no correction. The electrons' responses are plain r²SCAN's. The spectrum is of independent electrons on a finer mesh, with the empty bands raised by HSE06's shift. Tauc's line is fitted where α is 100,000 to 400,000 per cm. The index is at 1550 nm, from that spectrum alone. The index leaves out the defects' absorption, below the Tauc gap or under 0.25 eV in r²SCAN. A nearly gapless cell's index can be a fifth from the others'.", "check_against_measurements": {"summary": "Against measurements on chalcogenide films and glasses, this method's mean error, and its root-mean-square error in a change, were: density 3% low and 4% (32 cases, and 1 with no value); Young's modulus 14% low and 20% (32 cases); index 7% high and 11% (18 cases); dielectric constant κ 4% high and 24% (8 cases, and 2 with no value); Tauc gap 22% low and 29% (27 cases). Over amorphous materials of all sorts, they were 1% high and 2% for 50 bond lengths, and 1% high and 13% for 53 coordination numbers. Between like materials the Tauc gap did no better than predicting no change. There were too few cases to judge dielectric constant κ. No formation energy or thermal conductivity was compared.", "properties": {"density": {"bar": "met", "least_change_taken_as_resolved": "10%"}, "Young's modulus": {"bar": "missed, with an error in a change of 20%, against a bar of 13% and 44% for predicting no change", "least_change_taken_as_resolved": "22%"}, "refractive index": {"bar": "missed, with an error in a change of 11%, against a bar of 3.5% and 22% for predicting no change", "least_change_taken_as_resolved": "13%"}, "mean bond length": {"bar": "missed, with an error in a change of 2.7% among films, against a bar of 2% and 22% for predicting no change", "least_change_taken_as_resolved": "4%"}, "mean coordination number": {"bar": "missed, with an error in a change of 13% (15% among films), against a bar of 10% and 69% for predicting no change", "least_change_taken_as_resolved": "17%"}}, "failed": {"Tauc gap, between like materials": "an error in a change of 29%, against a bar of 9% and 24% for predicting no change"}}, "atoms_in_the_cell": {"Sb": 42, "Se": 58}, "density_g_per_cm3": 5.196, "youngs_modulus_gpa": 20.242, "mean_coordination": 2.56, "mean_bond_length_angstrom": 2.651, "formation_energy_ev_per_atom": -0.178, "static_dielectric_constant": 26.301, "refractive_index": 3.33, "tauc_gap_ev": 1.427, "bulk_modulus_gpa": 16.461, "shear_modulus_gpa": 7.815, "electronic_dielectric_constant": 10.951, "hse06_gap_between_levels_at_gamma_ev": 0.787, "failures": [], "structure_from_the_learned_potential": {"cubic_cell_side_angstrom": 14.539, "positions_angstrom": {"Sb": [[5.328, 13.107, 4.474], [14.493, 1.97, 13.8], [13.482, 10.301, 9.642], [9.777, 0.928, 3.073], [12.582, 5.072, 12.757], [0.384, 3.238, 11.09], [1.292, 1.591, 1.904], [1.013, 1.909, 7.299], [9.434, 7.019, 7.397], [1.228, 7.083, 10.13], [11.859, 0.642, 14.086], [0.948, 11.066, 13.288], [2.33, 5.139, 5.546], [12.018, 2.15, 7.061], [5.362, 5.473, 0.374], [2.464, 13.97, 4.454], [13.462, 3.76, 4.03], [6.579, 3.572, 3.879], [4.571, 3.633, 11.665], [3.454, 10.49, 8.129], [6.84, 0.324, 11.149], [4.896, 6.971, 8.325], [9.163, 10.556, 4.891], [10.018, 4.484, 1.419], [8.789, 7.166, 13.235], [12.55, 7.876, 13.62], [0.656, 6.731, 2.167], [11.531, 13.532, 9.466], [12.85, 10.153, 4.471], [4.669, 14.224, 8.29], [6.023, 11.154, 1.525], [6.709, 11.025, 11.42], [3.948, 14.322, 14.495], [8.296, 1.296, 7.974], [10.29, 10.893, 12.36], [6.508, 7.151, 4.447], [11.082, 11.889, 1.429], [8.286, 4.279, 10.243], [3.88, 8.611, 13.28], [1.764, 10.307, 2.721], [13.016, 7.38, 7.25], [1.427, 13.962, 10.41]], "Se": [[0.382, 9.074, 7.672], [5.896, 13.808, 1.922], [11.753, 2.094, 1.75], [8.284, 10.213, 2.467], [8.197, 2.548, 1.695], [5.588, 11.931, 7.399], [8.971, 11.055, 10.125], [9.218, 1.16, 10.626], [11.028, 9.018, 7.958], [2.525, 1.942, 10.308], [3.564, 11.186, 13.76], [11.003, 3.371, 4.834], [12.426, 12.254, 11.754], [13.791, 0.766, 5.689], [10.132, 4.207, 13.362], [4.717, 10.654, 3.725], [10.355, 0.125, 6.851], [1.341, 14.05, 12.993], [2.039, 4.629, 2.906], [1.317, 11.655, 4.887], [2.017, 13.535, 1.609], [5.242, 5.314, 5.805], [11.076, 8.509, 11.567], [7.077, 1.52, 5.258], [8.442, 5.382, 4.404], [4.271, 7.704, 1.179], [1.412, 5.376, 12.17], [1.289, 8.408, 13.443], [12.987, 1.061, 9.798], [13.383, 6.148, 9.538], [5.903, 3.53, 9.418], [10.484, 7.796, 0.608], [2.709, 5.49, 8.657], [7.538, 8.584, 6.436], [7.746, 6.3, 1.049], [9.193, 3.722, 7.861], [3.964, 13.154, 10.532], [2.249, 13.913, 7.281], [9.365, 13.797, 1.037], [3.059, 2.652, 5.865], [5.829, 5.937, 12.389], [3.962, 8.557, 6.468], [12.939, 6.243, 3.401], [13.151, 13.34, 0.802], [13.648, 9.934, 2.034], [6.138, 1.983, 13.03], [7.298, 13.055, 12.964], [13.245, 12.219, 7.953], [7.31, 9.456, 13.454], [1.282, 11.007, 10.674], [14.313, 4.441, 6.429], [4.351, 8.966, 10.033], [8.214, 6.898, 9.684], [10.703, 8.63, 4.159], [13.756, 4.329, 0.372], [3.596, 2.188, 0.913], [1.613, 8.157, 4.152], [11.347, 12.337, 4.038]]}}, "structure_relaxed_by_dft": {"cubic_cell_side_angstrom": 14.578, "positions_angstrom": {"Sb": [[5.743, 13.307, 4.702], [0.673, 2.376, 13.918], [13.321, 10.344, 9.79], [9.911, 0.985, 2.678], [12.642, 5.219, 12.64], [0.332, 3.256, 10.831], [1.203, 2.162, 2.384], [0.992, 1.904, 7.382], [9.336, 7.0, 7.508], [1.121, 7.141, 9.977], [12.629, 0.998, 14.082], [1.006, 10.986, 13.329], [2.245, 5.158, 5.64], [11.934, 2.133, 7.323], [5.407, 5.341, 0.345], [2.811, 13.844, 4.119], [13.353, 3.501, 4.196], [6.694, 3.583, 3.778], [4.383, 3.528, 11.836], [3.256, 10.442, 7.995], [6.638, 0.233, 11.255], [4.819, 6.968, 8.184], [9.556, 10.847, 4.436], [9.961, 4.75, 1.356], [8.717, 7.187, 13.186], [12.477, 8.026, 13.523], [0.157, 6.659, 2.124], [11.323, 13.591, 9.63], [13.358, 10.257, 4.403], [4.385, 14.228, 8.27], [6.292, 11.302, 1.678], [6.528, 10.952, 11.421], [4.242, 14.293, 0.32], [8.137, 1.25, 8.091], [10.045, 10.958, 12.43], [6.511, 7.133, 4.527], [11.575, 12.263, 1.2], [8.053, 4.232, 10.353], [3.735, 8.344, 13.156], [2.092, 9.927, 3.072], [12.861, 7.505, 7.215], [1.521, 14.075, 10.786]], "Se": [[0.124, 9.279, 7.677], [6.552, 13.871, 2.186], [11.853, 2.424, 1.6], [8.725, 10.384, 2.034], [8.199, 2.659, 1.522], [5.392, 11.973, 7.385], [8.816, 11.122, 10.136], [9.001, 1.177, 10.704], [10.862, 9.056, 7.975], [2.606, 1.929, 10.269], [3.616, 10.941, 13.553], [10.894, 3.173, 4.914], [12.254, 12.236, 11.927], [13.689, 0.838, 5.815], [10.2, 4.429, 13.284], [5.514, 10.767, 4.08], [10.264, 0.097, 7.045], [1.741, 14.16, 13.369], [1.912, 4.704, 2.75], [1.872, 11.547, 5.097], [2.928, 12.576, 1.856], [5.223, 5.234, 5.8], [10.824, 8.537, 11.573], [7.279, 1.562, 5.136], [8.504, 5.412, 4.418], [4.09, 7.486, 1.033], [1.519, 5.371, 11.894], [1.104, 8.332, 13.369], [12.878, 1.048, 9.82], [13.257, 6.285, 9.514], [5.657, 3.467, 9.555], [10.485, 7.729, 0.569], [2.586, 5.469, 8.456], [7.591, 8.58, 6.412], [7.672, 6.432, 1.064], [8.937, 3.696, 7.929], [3.882, 12.957, 10.476], [1.983, 13.93, 7.366], [9.835, 14.034, 0.48], [2.972, 2.656, 5.836], [5.866, 5.795, 12.423], [3.857, 8.533, 6.316], [12.585, 5.898, 3.308], [13.674, 13.804, 1.048], [14.26, 10.326, 1.945], [5.972, 1.841, 13.169], [7.172, 12.963, 13.01], [12.909, 12.21, 8.068], [7.066, 9.388, 13.446], [1.119, 11.076, 10.699], [14.268, 4.49, 6.478], [4.154, 8.923, 9.934], [8.038, 6.855, 9.773], [11.187, 8.841, 4.061], [13.861, 4.552, 0.226], [3.781, 1.701, 1.962], [0.65, 8.097, 4.476], [11.52, 12.608, 3.823]]}}, "run_times": ["melt and quench on a learned NEP in LAMMPS, and an anneal on PET-MAD-S 1.6, 6 runs (100 atoms): 662 to 913 s each on 4 vCPUs (Intel Xeon).", "r²SCAN+rVV10 relaxation in VASP, 5 runs (100 atoms): 986 to 2,058 s each on 16 vCPUs (AMD EPYC, Intel Xeon).", "r²SCAN response to a field in VASP, 4 runs (100 atoms): 1,346 to 2,521 s each on 16 vCPUs (AMD EPYC, Intel Xeon).", "r²SCAN+rVV10 force constants in VASP, 4 runs (100 atoms): 414 to 685 s each on 16 vCPUs (AMD EPYC, Intel Xeon).", "r²SCAN+rVV10 elastic constants in VASP, 5 runs (100 atoms): 738 to 997 s each on 16 vCPUs (AMD EPYC, Intel Xeon).", "HSE06 levels in VASP, 4 runs (100 atoms): 168 to 626 s each on 16 vCPUs (AMD EPYC, Intel Xeon).", "r²SCAN optical spectrum in VASP, 4 runs (100 atoms): 338 to 1,038 s each on 16 vCPUs (AMD EPYC, Intel Xeon)."]}